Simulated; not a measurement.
{"formula": "PrGaO3", "space_group": "Pnma", "property": "band gap", "method": {"name": "HSE06, without phonons or spin–orbit coupling", "program": "our DFT code"}, "notes": ["Real 4f levels can lie within the gap, and absorb light below it.", "Coordinates of k are in the reciprocal axes of the conventional cell.", "The remaining notes are on the crystal's structure and ground state.", "Pr is calculated as trivalent, with its 4f electrons held in the core, so their moment and levels are left out. Its PAW file is pslibrary's, regenerated with an added f projector that was set by agreement with VASP.", "Pr's filled 4f level can really lie above the anions' bands, and narrow the gap greatly. Pr₂O₃'s measured optical gap is 3.9 eV (quoted by Boust et al., arXiv:2110.00400), while in our test HSE06 gave 5.3 with Pr's 4f shell frozen."], "caution": "The crystal's structure or ground state is in some doubt; see the notes after the results.", "values": {"band_gap_eV": 5.52, "gap_type": "indirect", "valence_top_at": "zone-boundary point k = (0.5, 0, 0.5)", "conduction_bottom_at": "Γ", "least_direct_gap_eV": 5.57, "least_direct_gap_at": "Γ"}, "structure": {"cell": {"a": 5.505, "b": 7.757, "c": 5.477}, "sites": [["Pr", "4c", 0.0358, 0.25, 0.4913], ["Ga", "4a", 0, 0, 0], ["O", "4c", 0.4863, 0.25, 0.5746], ["O", "8d", 0.2178, 0.5403, 0.7187]], "relaxed_in": "r²SCAN", "starting_structure": "a calculated one from the Materials Project"}, "ground_state": {"method": "r²SCAN", "program": "our DFT code", "energy_above_hull_meV_per_atom": 0, "band_gap_eV": 4.5, "magnetic_order_without_4f_moments": "none"}, "notes_on_the_results": {"notes": ["The remaining notes are on the crystal's structure and ground state.", "Only estimates put some other structures of this formula higher, so one may still be lower. They rest partly on a stored DFT result in VASP's r²SCAN, shifted by a fit to the scale of our DFT code's r²SCAN, and partly on structures that a learned potential relaxed, and DFT didn't."], "on_the_method": {"known_error": "In our tests on crystals other than halides to which it gave 4 to 6 eV, HSE06 missed 14 measured band gaps by 0.4 eV on average, nearly always too narrow, and 28 edges of absorption by as much, either way."}}, "run_times": {"this_property": ["Our DFT code, HSE06 single point with band energies (20 atoms, 24 k-points, bands at 5 k-points): 1.7 min on 16 vCPUs (Intel Xeon)."]}}